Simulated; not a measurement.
{"material": "amorphous Si₅₄N₄₆ at 2.725 g/cm³", "nominal_atomic_percent": {"N": 46.0, "Si": 54.0}, "how_its_cells_were_made": "Learned potentials (NEPs) cooled 6 melts of about 100 atoms (starting temperature 3600 to 4200 K) at 6.3 to 29 K/ps, at the stated density. Of several coolings of each, the amorphous one of lowest energy was annealed by the learned potential PET-MAD. The amorphous ones were 6 from NEP89. VASP, in r²SCAN+rVV10 without spin, then relaxed each glass's atoms at 0 K. Springs hindered gas molecules from forming while it was hot. The density is an input. So fast a quench leaves far more dangling bonds than a real film has, and the composition may really crystallise or unmix.", "cell": "Number 5 of 6. One cell's values scatter about the glass's.", "atoms_in_the_cell": {"N": 46, "Si": 54}, "structure": {"method": "A learned potential's quench, last relaxed in r²SCAN+rVV10 by our DFT code.", "cubic_cell_side_angstrom": 10.961, "positions_angstrom": {"N": [[5.07, 4.4, 3.56], [1.87, 10.11, 0.65], [2.48, 10.21, 8.77], [5.88, 7.47, 7.54], [1.13, 8.13, 9.77], [5.32, 10.24, 8.89], [5.33, 3.7, 0.77], [9.18, 1.67, 5.95], [3.9, 1.53, 8.28], [6.65, 8.02, 10.15], [7.09, 2.53, 3.78], [9.26, 7.94, 9.18], [9.34, 0.54, 3.08], [1.1, 0.66, 6.62], [8.73, 7.28, 1.03], [4.62, 2.94, 5.82], [8.72, 4.44, 4.69], [10.15, 5.32, 8.7], [6.38, 1.19, 7.0], [8.41, 9.99, 10.84], [0.79, 1.68, 1.42], [9.67, 1.48, 10.65], [0.22, 2.17, 4.2], [4.66, 1.74, 2.96], [4.66, 6.37, 1.58], [0.49, 3.83, 10.43], [9.15, 2.98, 2.0], [10.87, 3.91, 6.24], [8.15, 0.46, 8.51], [4.97, 5.85, 9.87], [8.38, 7.17, 4.01], [1.42, 1.52, 9.57], [7.54, 5.76, 8.67], [8.35, 3.7, 10.27], [3.77, 10.42, 6.41], [10.66, 10.4, 8.93], [6.83, 1.39, 0.75], [5.84, 3.45, 8.75], [3.28, 3.63, 9.92], [2.33, 6.06, 0.02], [7.28, 5.23, 2.33], [3.92, 8.43, 10.55], [9.73, 6.58, 6.52], [1.28, 6.31, 6.87], [3.68, 1.33, 0.37], [8.22, 3.35, 7.42]], "Si": [[10.69, 0.94, 5.47], [6.21, 6.76, 9.06], [0.97, 7.18, 0.27], [5.17, 2.36, 7.42], [1.69, 7.52, 3.12], [4.9, 4.14, 10.07], [0.35, 7.78, 6.67], [8.12, 8.82, 4.59], [9.0, 6.51, 8.24], [0.26, 5.66, 3.31], [2.28, 0.67, 1.35], [7.76, 0.86, 3.89], [2.39, 9.25, 10.21], [8.37, 2.39, 0.48], [1.06, 8.95, 4.76], [5.58, 4.94, 1.99], [4.54, 9.39, 3.34], [9.91, 4.61, 10.29], [6.68, 8.79, 6.58], [5.38, 2.82, 4.15], [4.58, 9.1, 5.61], [10.06, 6.1, 1.04], [1.97, 4.73, 9.9], [6.98, 10.57, 0.77], [8.03, 1.64, 7.26], [10.06, 10.13, 4.09], [7.66, 6.99, 2.4], [10.93, 5.29, 7.19], [9.22, 3.42, 6.0], [10.43, 1.85, 2.62], [10.81, 8.67, 8.78], [5.12, 2.0, 1.23], [3.4, 0.52, 3.34], [8.31, 8.27, 10.62], [8.07, 3.86, 3.16], [7.48, 4.03, 8.79], [1.12, 0.28, 8.39], [9.42, 6.06, 4.76], [3.13, 4.03, 5.8], [4.36, 5.61, 4.62], [3.93, 7.18, 2.98], [5.47, 9.29, 10.35], [3.91, 10.78, 8.07], [3.95, 6.73, 0.04], [0.33, 2.13, 10.76], [0.93, 3.67, 4.76], [2.34, 10.87, 5.52], [9.27, 0.07, 9.75], [2.69, 5.58, 7.62], [6.69, 10.67, 7.92], [4.51, 6.93, 6.6], [6.77, 9.29, 2.76], [0.73, 9.1, 1.63], [3.1, 1.95, 9.76]]}}, "density": {"method": "It's an input.", "g_per_cm3": 2.73}, "pressure": {"method": "The static pressure at that density, in r²SCAN+rVV10 by our DFT code.", "known_error": "It was within 1.5 GPa of VASP's in 19 films. It depends on the quench, and isn't a prediction of a deposited film's stress.", "gpa": -3.5}, "thermal_conductivity": {"method": "Calculated by the harmonic theory of Allen and Feldman, in r²SCAN+rVV10 without spin, by our plane-wave PAW DFT code. That relaxed the cell's atoms again at its volume, to 0.003 eV/Å, and found its force constants by perturbation theory, at 500 eV and the k-point (¼, ¼, ¼). They were interpolated to 4×4×4 wavevectors, with the long-ranged forces of the Born charges. A mode's diffusivity sums its couplings to the others by the heat flux, and we gave that sum's delta function a Gaussian's standard deviation of 1.6 meV, which is four spacings of the lower half of the modes. The modes have Bose–Einstein statistics, and the structure is frozen at every temperature. Anharmonicity, the long free paths of sound waves, any electrons' heat and a film's interfaces are left out.", "known_error": "It failed its check, and can read far too low. For 17 films of silicon nitride, silicon and carbon at room temperature, it gave a median 0.7 of the measured value, and 0.4 to 1.0 for eight in ten. It told them apart no better than one constant does. Hydrogenated silicon came out at a third of the measured value, and a bulk diamond-like carbon at under a tenth. Three carbon films read 0.8 to 1.5 at room temperature, and 0.4 to 0.9 at 100 K.", "cautions": ["Some of these results are doubtful; see the notes after them."], "at_300_k_w_per_m_k": 1.17, "along_x_y_and_z_at_300_k_w_per_m_k": [1.21, 1.28, 1.04], "by_temperature_w_per_m_k": {"100 K": 0.484, "150 K": 0.752, "200 K": 0.943, "250 K": 1.08, "300 K": 1.17, "400 K": 1.3, "500 K": 1.37, "600 K": 1.41}, "notes_on_the_results": {"cautions": ["In this cell, halving or doubling the Gaussian changes the value at 100 K by 18%."]}}, "dielectric_response": {"method": "Perturbation theory in r²SCAN+rVV10 by our DFT code, on a shifted 2×2×2 mesh, with the ions' part from the harmonic modes at Γ. One soft mode can dominate that part in a cell.", "known_error": "These weren't checked against measurements, and defect levels in a quenched cell's gap can inflate them. In 16 cells the electronic constant was a median 7% above that of a method in VASP, and the static one 11%.", "electronic_dielectric_constant": 6.49, "static_dielectric_constant": 10.6, "mean_born_charges_e": {"N": -2.84, "Si": 2.42}}, "run_times": ["r²SCAN+rVV10 relaxation, perturbation theory with a field and Allen–Feldman sums in our DFT code (100 atoms): 647 s on 16 vCPUs (AMD EPYC)."]}